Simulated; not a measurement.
{"formula": "K2UAsS5", "space_group": "Cmc2_1", "property": "electric field gradients and quadrupole couplings", "method": {"name": "r²SCAN+rVV10", "program": "dft", "known_error": "In our tests on 74 crystals, none a known magnet or with a U, 83 quadrupole couplings lay typically 10% from the measured ones, but small ones can be far off, and in four salts with nearly degenerate d orbitals Fe's Mössbauer splittings were mostly 1.6 to 3 times too large."}, "notes": ["The gradients are for atoms at rest. Vzz is the tensor's principal value of largest size. A coupling is the size of eQVzz/h, for the isotope's tabulated quadrupole moment Q (Stone, IAEA, INDC(NDS)-0833, 2021). A site's number counts its element's sites in the structure's order.", "Spin–orbit coupling is left out, which can move the gradients at and beside U. In our tests it moved some heavy elements' by next to nothing, and Bi's in Bi₂Se₃ by over half.", "The gradients are those of the magnetic state, whose order, uneven filling of the orbitals or slight distortion can give a site a gradient or an asymmetry that the structure's symmetry forbids. Where it makes a site's atoms differ, the largest is given. An NQR line leaves out the hyperfine field of that order, which would split it.", "The remaining notes are on the crystal's structure and ground state.", "A partly filled 5f shell has several states in r²SCAN, and a calculation can end in one that is up to 0.1 eV per atom above the lowest, with another gap and another ranking of the magnetic orders.", "The ground state's moments on uranium are the spins alone, without the orbital moments that spin–orbit coupling brings. The real moments on uranium, and their order, may be quite different, or they may vanish.", "r²SCAN puts the filled 5f levels of uranium too high and the empty ones too low, so the real gap may be much wider than r²SCAN's.", "With spin–orbit coupling a gap in r²SCAN+rVV10 is usually too narrow, so it needn't be nearer the real one than the gap without.", "r²SCAN+rVV10 can choose the wrong magnetic order, or give one to a crystal that really has none."], "caution": "Some of these results are doubtful; see the notes after them.", "values": {"sites": {"K1": {"Vzz_1e21_V_per_m2": -1.83, "asymmetry": 0.45, "isotope": "39K", "quadrupole_coupling_size_MHz": 2.67, "highest_NQR_line_MHz": 1.38}, "K2": {"Vzz_1e21_V_per_m2": 0.9, "asymmetry": 0.68, "isotope": "39K", "quadrupole_coupling_size_MHz": 1.31, "highest_NQR_line_MHz": 0.706}, "U": {"Vzz_1e21_V_per_m2": null}, "As": {"Vzz_1e21_V_per_m2": -20.7, "asymmetry": 0.29, "Vzz_axis": "along c", "isotope": "75As", "quadrupole_coupling_size_MHz": 156, "highest_NQR_line_MHz": 79.0}, "S1": {"Vzz_1e21_V_per_m2": -7.39, "asymmetry": 0.28, "isotope": "33S", "quadrupole_coupling_size_MHz": 12.4, "highest_NQR_line_MHz": 6.28}, "S2": {"Vzz_1e21_V_per_m2": -1.94, "asymmetry": 0.22, "isotope": "33S", "quadrupole_coupling_size_MHz": 3.26, "highest_NQR_line_MHz": 1.64}, "S3": {"Vzz_1e21_V_per_m2": 11.7, "asymmetry": 0.24, "isotope": "33S", "quadrupole_coupling_size_MHz": 19.6, "highest_NQR_line_MHz": 9.88}, "S4": {"Vzz_1e21_V_per_m2": 1.01, "asymmetry": 0.72, "isotope": "33S", "quadrupole_coupling_size_MHz": 1.7, "highest_NQR_line_MHz": 0.919}, "S5": {"Vzz_1e21_V_per_m2": 9.6, "asymmetry": 0.94, "isotope": "33S", "quadrupole_coupling_size_MHz": 16.1, "highest_NQR_line_MHz": 9.18}}}, "structure": {"cell": {"a": 4.175, "b": 17.491, "c": 13.451}, "sites": [["K", "4a", 0, 0.1037, 0], ["K", "4a", 0, 0.1369, 0.3479], ["U", "4a", 0, 0.2062, 0.6305], ["As", "4a", 0, 0.4581, 0.2358], ["S", "4a", 0, 0.0612, 0.6117], ["S", "4a", 0, 0.2835, 0.008], ["S", "4a", 0, 0.3246, 0.2614], ["S", "4a", 0, 0.3438, 0.6702], ["S", "4a", 0, 0.5002, 0.386]], "relaxed_in": "r²SCAN+rVV10", "starting_structure": "a calculated one from the Alexandria database"}, "ground_state": {"method": "r²SCAN+rVV10", "program": "dft", "energy_above_hull_meV_per_atom": 85, "magnetic_order": "antiferromagnetic"}, "notes_on_the_results": {"notes": ["In 10²¹ V/m², Vzz comes out as +35.2 (asymmetry 0.57) at U. That isn't given as a value, since the f shell may be partly filled, and this calculation can't be relied on for which of its orbitals are filled.", "By Löwdin's projections, As's p orbital along the axis of Vzz holds 0.94 electrons, and the two across it 0.83 each on average. These counts move charge from anions to cations, so they compare only between sites with like neighbours, and to about 0.03 electron. In our tests an imbalance of under 0.2 electron followed the gradient poorly.", "Where the asymmetry is near 1, Vzz's sign and axis say little.", "The remaining notes are on the crystal's structure and ground state.", "The ground state's band edges weren't searched for again with spin–orbit coupling, so its gap with that may be too wide."]}, "run_times": {"this_property": ["r²SCAN+rVV10 single point with electric field gradients (36 atoms, 48 k-points, spin-polarised): 3.1 min on 16 vCPUs (Intel Xeon).", "r²SCAN+rVV10 single point (36 atoms, 48 k-points, spin-polarised): 3.4 min on 16 vCPUs (Intel Xeon).", "Together these used 1.7 vCPU-hours."]}}